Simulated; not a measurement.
{"formula": "Zr5CuIn3", "space_group": "P-62m", "property": "phonon spectrum", "method": {"name": "harmonic phonons by finite displacements in r²SCAN", "program": "Our DFT code for the forces and phonopy 4.13 for the interpolation, with our own scripts for the force constants and sums", "known_error": "In our tests of r²SCAN, 11 of 136 crystals with a measured structure had an imaginary mode, and in 7 crystals whose lowest mode was at 20i to 73i cm⁻¹, VASP's lay within 9 cm⁻¹ of it."}, "notes": ["The force constants are from frozen waves at 4 distinct wavevectors, on a superlattice that is at least 11 Å across.", "The electrons are smeared by 0.15 eV, which weakens any anomaly that comes from the Fermi surface.", "The zone's boundary is listed only where a wave doubles the cell.", "The k-points can move a metal's low modes far: in our tests a denser mesh raised one by half in one metal, and made a large imaginary one real in another.", "The spectrum is that of this magnetic state, and weak moments that the real metal lacks could hide an instability.", "The dispersion's lines are in the reciprocal axes of the conventional cell, and run from Γ up to the wave that doubles the primitive cell. A point with * is interpolated, which is least sure for the lowest branches, and can make a real mode imaginary.", "A negative frequency is an imaginary one."], "caution": "Some of these results are doubtful; see the notes after them.", "values": {"has_imaginary_modes": true, "most_imaginary_frequency_cm-1": -54, "most_imaginary_at": "M", "highest_frequency_cm-1": 203, "optical_frequencies_at_gamma_cm-1": [27, 27, 43, 43, 52, 52, 59, 61, 77, 77, 91, 93, 100, 104, 104, 105, 106, 106, 111, 111, 128, 128, 129, 129, 131, 131, 144, 149, 150, 150, 159, 159, 163, 165, 165, 167, 167, 168, 174, 174, 176, 176, 179, 183, 186, 190, 190, 191, 191, 192, 203], "frequencies_at_zone_boundary_cm-1": {"M": [-54, -22, 14, 36, 37, 50, 54, 56, 58, 58, 63, 73, 76, 81, 96, 100, 102, 104, 105, 115, 116, 121, 124, 129, 131, 132, 133, 136, 138, 141, 143, 147, 149, 151, 152, 153, 153, 155, 157, 166, 168, 171, 171, 172, 174, 178, 178, 187, 190, 191, 193, 195, 196, 196], "L": [-46, -33, -4, 22, 35, 58, 69, 71, 73, 84, 85, 86, 89, 94, 94, 95, 104, 107, 107, 111, 112, 116, 117, 120, 125, 133, 133, 134, 135, 139, 140, 141, 142, 145, 150, 152, 156, 157, 157, 160, 162, 163, 165, 171, 174, 178, 179, 186, 188, 192, 193, 194, 197, 199], "A": [-34, 29, 29, 36, 36, 61, 61, 64, 64, 69, 84, 84, 89, 89, 95, 99, 102, 108, 108, 120, 120, 120, 120, 124, 124, 127, 127, 128, 131, 137, 137, 138, 143, 143, 145, 147, 147, 151, 151, 151, 171, 171, 176, 178, 178, 180, 180, 187, 187, 189, 189, 195, 201, 203]}, "dispersion_cm-1": {"(ζ, 0, 0)": {"ζ = 0": [0, 0, 0, 27, 27, 43, 43, 52, 52, 59, 61, 77, 77, 91, 93, 99, 104, 104, 105, 106, 106, 111, 111, 128, 128, 129, 129, 131, 131, 144, 149, 150, 150, 159, 159, 163, 165, 165, 167, 167, 168, 174, 174, 176, 176, 179, 183, 186, 190, 190, 191, 191, 192, 203], "ζ = 1/4*": [-29, -7, 25, 27, 28, 33, 50, 53, 54, 58, 68, 75, 77, 83, 91, 94, 103, 104, 104, 109, 112, 117, 122, 129, 129, 129, 130, 140, 142, 142, 144, 147, 149, 149, 155, 155, 156, 161, 165, 167, 168, 170, 173, 174, 176, 179, 183, 186, 188, 190, 191, 195, 195, 199], "ζ = 1/2": [-54, -22, 14, 36, 37, 50, 54, 56, 58, 58, 63, 73, 76, 81, 96, 100, 102, 104, 105, 115, 116, 121, 124, 129, 131, 132, 133, 136, 138, 141, 143, 147, 149, 151, 152, 153, 153, 155, 157, 166, 168, 171, 171, 172, 174, 178, 178, 187, 190, 191, 193, 195, 196, 196]}, "(ζ, ζ, 0)": {"ζ = 0": [0, 0, 0, 27, 27, 43, 43, 52, 52, 59, 61, 77, 77, 91, 93, 99, 104, 104, 105, 106, 106, 111, 111, 128, 128, 129, 129, 131, 131, 144, 149, 150, 150, 159, 159, 163, 165, 165, 167, 167, 168, 174, 174, 176, 176, 179, 183, 186, 190, 190, 191, 191, 192, 203], "ζ = 1/3*": [-42, -42, 24, 28, 28, 35, 56, 60, 60, 63, 63, 71, 83, 83, 98, 101, 101, 101, 106, 116, 116, 125, 128, 131, 131, 132, 132, 137, 139, 139, 144, 144, 147, 147, 148, 150, 150, 161, 161, 161, 173, 173, 173, 174, 174, 178, 180, 180, 183, 194, 194, 194, 197, 197], "ζ = 1/2": [-54, -22, 14, 36, 37, 50, 54, 56, 58, 58, 63, 73, 76, 81, 96, 100, 102, 104, 105, 115, 116, 121, 124, 129, 131, 132, 133, 136, 138, 141, 143, 147, 149, 151, 152, 153, 153, 155, 157, 166, 168, 171, 171, 172, 174, 178, 178, 187, 190, 191, 193, 195, 196, 196]}, "(0, 0, ζ)": {"ζ = 0": [0, 0, 0, 27, 27, 43, 43, 52, 52, 59, 61, 77, 77, 91, 93, 99, 104, 104, 105, 106, 106, 111, 111, 128, 128, 129, 129, 131, 131, 144, 149, 150, 150, 159, 159, 163, 165, 165, 167, 167, 168, 174, 174, 176, 176, 179, 183, 186, 190, 190, 191, 191, 192, 203], "ζ = 1/4*": [-20, -20, 31, 38, 38, 45, 45, 62, 73, 75, 75, 80, 80, 80, 96, 96, 99, 103, 105, 105, 105, 114, 114, 120, 126, 133, 133, 136, 136, 138, 142, 144, 144, 151, 151, 152, 159, 159, 165, 169, 171, 171, 174, 176, 176, 177, 177, 189, 189, 190, 190, 193, 193, 203], "ζ = 1/2": [-34, 29, 29, 36, 36, 61, 61, 64, 64, 69, 84, 84, 89, 89, 95, 99, 102, 108, 108, 120, 120, 120, 120, 124, 124, 127, 127, 128, 131, 137, 137, 138, 143, 143, 145, 147, 147, 151, 151, 151, 171, 171, 176, 178, 178, 180, 180, 187, 187, 189, 189, 195, 201, 203]}}, "density_of_states": {"bin_width_cm-1": 20, "percent_of_modes": [1, 4, 4, 9, 9, 11, 13, 16, 15, 14, 0], "percent_imaginary": 4.0}, "mean_frequency_cm-1": null, "zero_point_energy_meV_per_atom": null, "vibrational_entropy_J_per_K_mol_atoms": null, "isochoric_heat_capacity_J_per_K_mol_atoms": null}, "structure": {"cell": {"a": 8.688, "c": 5.911}, "sites": [["Zr", "3f", 0.257, 0, 0], ["Zr", "3g", 0.7291, 0, 0.5], ["Zr", "4h", "1/3", "2/3", 0.249], ["Cu", "2e", 0, 0, 0.2776], ["In", "3f", 0.6139, 0, 0], ["In", "3g", 0.38, 0, 0.5]], "relaxed_in": "r²SCAN", "starting_structure": "a calculated one from the Materials Project"}, "ground_state": {"method": "r²SCAN", "program": "our DFT code", "energy_above_hull_meV_per_atom": 36, "magnetic_order": "antiferromagnetic"}, "notes_on_the_results": {"notes": ["The imaginary modes weren't calculated again with more k-points, although too few can make one where the bands are steep.", "There are imaginary modes at 3 of the 4 wavevectors that were calculated. The lowest calculated mode is 54i cm⁻¹ at M. It has 44% of its kinetic energy on Zr, 38% on Cu and 18% on In, and moves the atoms mostly perpendicular to c. Cu moves furthest. So in r²SCAN the crystal would distort at 0 K, but that functional can invent such a mode in a magnetic metal. In our test it gave a stable ferromagnet (hcp Co) a mode of about 250i cm⁻¹ in two codes, where PBEsol has a real one at 266 cm⁻¹.", "The sums over the modes don't count as values, since they need every mode to be real. With every imaginary mode, which is 4.0% of all, taken as a real one of the same size, the sums over the zone give a mean frequency of 125 cm⁻¹, a zero-point energy of 23.3 meV per atom, and at 298 K an entropy of 41.0 and a heat capacity of 24.1 J/(K·mol of atoms).", "The forces are those of its calculated antiferromagnetic order at 0 K.", "The remaining notes are on the crystal's structure and ground state.", "The crystal's relaxation began in space group P6_3/mcm with 18 atoms in the primitive cell, and didn't keep that symmetry.", "Only some starts reach its moments, and DFT often gives such a metal moments that the real one lacks, so this one's may not be real."]}, "run_times": {"this_property": ["Our DFT code, r²SCAN single point, 19 runs (36 atoms, 144 k-points, spin-polarised): 2.1 to 11 min each on 16 vCPUs (AMD EPYC), summing to 2.7 h.", "Our DFT code, r²SCAN single point, 32 runs (72 atoms, 72 k-points, spin-polarised): 9.6 to 16 min each on 32 vCPUs (AMD EPYC), summing to 7.0 h.", "phonopy, phonon spectrum and thermal properties from given force constants (18 atoms): 3 s on 4 vCPUs (AMD EPYC).", "phonopy, phonon density of states from given force constants (18 atoms): 3 s on 4 vCPUs (AMD EPYC).", "phonopy, phonon dispersion from given force constants (18 atoms): 3 s on 4 vCPUs (AMD EPYC).", "Together these used 268 vCPU-hours."]}}